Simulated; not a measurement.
{"formula": "CsCe2Br6", "space_group": "P-31m", "property": "Bader charges", "method": {"name": "r²SCAN+U (U = 1 eV on Ce), with Bader's analysis of the density", "program": "our DFT code", "known_error": "In our tests on over 100 crystals, our DFT code's and VASP's mean charges of an element differed by 0.01 e in the median, and by about 0.3 e at most, in perchlorates, where our DFT code's match a calculation with all the electrons."}, "notes": ["A Bader charge is not an oxidation state: in a salt it's usually smaller, and in an alloy it also counts how the atoms share the space.", "Our own script averages the atoms' charges, and gives any maximum of the density on a bond between two like atoms of a non-metal or metalloid to those atoms.", "The remaining notes are on the crystal's structure and ground state.", "In our tests on UO₂, CeO₂ and CeF₃, the gap in r²SCAN+U was about 1 to 3 eV too narrow (against the measured gaps in Chen and Kaltsoyannis, J. Phys. Chem. C 126, 11426, 2022; Lukens et al., Chemical Science, 2023; and Itoh et al., Journal of Luminescence, 2009).", "r²SCAN+U can choose the wrong magnetic order, or give one to a crystal that really has none."], "caution": "The crystal's structure or ground state is in some doubt; see the notes after the results.", "values": {"mean_charges_e": {"Cs": 0.89, "Ce": 1.82, "Br": -0.75}, "mean_basin_volumes_Å3": {"Cs": 41.5, "Ce": 23.2, "Br": 45.4}}, "structure": {"cell": {"a": 7.868, "c": 7.747}, "sites": [["Cs", "1a", 0, 0, 0], ["Ce", "2d", "1/3", "2/3", 0.5], ["Br", "6k", 0.3751, 0, 0.2787]], "relaxed_in": "r²SCAN+U (U = 1 eV on Ce)", "starting_structure": "a calculated one from the Alexandria database"}, "ground_state": {"method": "r²SCAN+U", "program": "our DFT code", "energy_above_hull_meV_per_atom": 27, "magnetic_order": "ferromagnetic", "kind_of_order_is_decided_in_this_method": false}, "notes_on_the_results": {"notes": ["The basins leave out 13% of the cell, where the density is under 0.001 electrons per bohr³.", "The remaining notes are on the crystal's structure and ground state.", "The magnetic order is undecided, since the lowest states are too close to rank with confidence.", "An order of the f orbitals strains the crystal by up to 0.4% and shifts atoms by up to 0.05 Å, which is averaged out in the structure that is given."]}, "run_times": {"this_property": ["Our DFT code, r²SCAN+U single point with Bader charges (9 atoms, 192 k-points, spin-polarised): 2.7 min on 16 vCPUs (Intel Xeon)."]}}